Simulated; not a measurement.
{"formula": "Na2SiO2(OH)2·5H2O", "space_group": "P2_1", "property": "band gap under pressure", "method": {"name": "r²SCAN+rVV10, from cells of slightly less and more volume with the shape and atoms relaxed, at 0 K", "program": "dft", "known_error": "In our tests of r²SCAN on nine mostly stiff crystals without moments, the gap's dE/d ln V was on average 1.0 eV from the measured one and its dE/dP 7 meV per GPa, though a soft crystal's error per GPa can be many times that."}, "notes": ["Its molecules, chains or layers are only weakly bound to one another, so the modulus, and any slope per GPa, is rough.", "The remaining notes are on the crystal's structure and ground state.", "The gap in r²SCAN+rVV10 is typically 20 to 30% too narrow, by our tests."], "structure": {"cell": {"a": 6.234, "b": 5.846, "c": 11.189, "beta": 101.89}, "sites": [["Na", "2a", 0.0754, 0, 0.1348], ["Na", "2a", 0.431, 0.0289, 0.3842], ["H", "2a", 0.0272, 0.2352, 0.6867], ["H", "2a", 0.0311, 0.4798, 0.6267], ["H", "2a", 0.0962, 0.4131, 0.2721], ["H", "2a", 0.1563, 0.7348, 0.498], ["H", "2a", 0.1876, 0.7992, 0.6366], ["H", "2a", 0.2912, 0.2797, 0.0075], ["H", "2a", 0.3038, 0.414, 0.2076], ["H", "2a", 0.3168, 0.6562, 0.9935], ["H", "2a", 0.3381, 0.1132, 0.6334], ["H", "2a", 0.4297, 0.5452, 0.3758], ["H", "2a", 0.4292, 0.5284, 0.8456], ["H", "2a", 0.462, 0.7873, 0.1605], ["Si", "2a", 0.2913, 0.9841, 0.8729], ["O", "2a", 0.067, 0.8708, 0.343], ["O", "2a", 0.166, 0.0088, 0.7329], ["O", "2a", 0.1856, 0.1815, 0.9531], ["O", "2a", 0.2011, 0.6707, 0.5801], ["O", "2a", 0.2285, 0.7265, 0.9163], ["O", "2a", 0.2438, 0.3479, 0.2755], ["O", "2a", 0.4486, 0.1426, 0.5841], ["O", "2a", 0.4543, 0.9496, 0.1835], ["O", "2a", 0.4457, 0.5133, 0.1023]], "relaxed_in": "r²SCAN+rVV10", "starting_structure": "a measured one from the Crystallography Open Database"}, "values": {"gap_slope_with_pressure_meV_per_GPa": 137, "gap_slope_with_log_volume_eV": -5.19, "least_direct_gap_slope_with_log_volume_eV": -5.21, "hydrostatic_bulk_modulus_GPa": 37.8}, "ground_state": {"method": "r²SCAN+rVV10", "program": "dft", "energy_above_hull_meV_per_atom": 0, "band_gap_eV": 5.4, "magnetic_order": "none"}, "notes_on_the_results": {"notes": ["With 2% less and more volume (steps of 0.02 in ln V), and the shape and atoms relaxed, the pressure changes by +0.80 and −0.72 GPa, which is a bulk modulus of 37.8 GPa. Each 1% of volume changes a by 0.36%, b by 0.29% and c by 0.34%, and the angles too.", "The r²SCAN+rVV10 gap changes by +104 meV when squeezed and by −104 meV when stretched, so dE/d ln V is −5.19 eV and dE/dP is 137.2 meV per GPa.", "The least direct gap changes by +104 meV when squeezed and by −104 meV when stretched, so its dE/d ln V is −5.21 eV and its dE/dP is 137.8 meV per GPa.", "The remaining notes are on the crystal's structure and ground state.", "Its volume ends 6% smaller than in the measured structure from which it began. The calculation leaves out thermal and zero-point expansion."]}, "run_times": {"this_property": ["r²SCAN+rVV10 relaxation in a fixed cell, 7 runs (48 atoms, 96 k-points): from 34 s (2 steps) to 56 s (6 steps) on 16 vCPUs (AMD EPYC), summing to 5.3 min.", "r²SCAN+rVV10 single point with band energies, 3 runs (48 atoms, 24 k-points, bands at 30 k-points): 12 to 13 s each on 16 vCPUs (AMD EPYC), summing to 37 s.", "Together these used 94 vCPU-minutes."]}}